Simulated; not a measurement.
{"material": "La2Ir3Ge5", "space_group": "Ibam (72)", "method": "Plane-wave PAW DFT in our DFT code, on a perfect, fully ordered crystal, which may really be disordered, or stable only at another pressure or temperature. The main method, r²SCAN, relaxed it at 0 K within its space group, and searched its primitive cell for a lower electronic or magnetic state. Its Fermi surface is in r²SCAN, PBEsol, LAK (the meta-GGA of Lebeda, Aschebrock and Kümmel), HSE06 and r²SCAN with spin–orbit coupling, all from that structure and any moments, with no further search. Spin–orbit coupling is left out unless it's named. The interpolated bands were cut into sheets at a row of energies, for a thermal mean at 295 K, and Chambers's formula was summed over the electrons' semiclassical orbits on them, without magnetic breakdown. Except in any section on phonons, the scattering isn't calculated. Every state is assumed to have either the same mean free path λ or the same relaxation time, whose size then cancels from the weak-field Hall coefficient. In r²SCAN, PBEsol, LAK, HSE06 and r²SCAN with spin–orbit coupling the sheets are the program's coarser ones, since the run with the usual ones failed. The Hall tensors for assumed scattering in r²SCAN, PBEsol, LAK, HSE06 and r²SCAN with spin–orbit coupling, at 295 K, and any bands' parts of them, come instead from further runs, in which our own code summed the weak-field limit of Chambers's formula over the sheets' triangles, with no orbits. Those sheets were cut at the usual accuracy.", "definitions": "The Hall tensor R is that of E = (R B) × J, and is negative for electrons. Its mean is a third of its trace. The Hall density is 1/|eR|, from that mean, and counts the carriers only for a single round pocket. ρλ is the resistivity times an equal path, and its mean is that of the mean conductivity. The Hall mobility is the size of the mean R over the mean resistivity, so in an anisotropic metal it mixes directions. It's left out where the anisotropy is extreme, or puts it above the mobility for every choice of axes. The ballistic conductance is per area of the named plane. x lies along a, y in the plane of a and b, and z at right angles to both.", "tests": "Our tests, as shares of a Hall tensor's largest component (or of 0.5e-10 m³/C, if that is more), for assumed scattering: in the main method, finer meshes and sheets moved about 4,000 metals' tensors at 0 K by a median 0.3%, about one in 100 by over 10%, and the worst by 56%. Our own sum over the triangles stands in for the orbits where the usual sheets failed, where ρλ differs over tenfold between directions, or where the tensors at 0 and 295 K lie very far apart. In PBEsol, VASP with BoltzTraP2 repeated 131 cells of up to 8 atoms within a median 2.5% for equal paths and 5% for equal times, though a tenth were over about 20% off, and the worst 73%. The finer settings moved the mean transverse magnetoresistance at 100 T nm by a median 0.3% of itself and up to 20%, where it's over 0.001%. HSE06's k-mesh is twice as coarse as the others', and neither it nor the phonons' meshes were tested.", "lab_check": "Our Hall coefficients missed their lab check, which was fixed beforehand for equal paths. In 15 nonmagnetic compounds at room temperature, two of them silicides and none an aluminide, the main method's differed from the measured ones by a median 59%, with one sign wrong, and 5 of 14 elements' signs were wrong too. For equal times the compounds' differed by 57%, with no sign wrong. With the phonons' own scattering they differed by 39%, with no sign wrong, in the 14 that gave a value. Most of the measurements are of films or were read off figures, and three doubtful ones were left out. Other studies of three of our worst misses, which we looked for only afterwards, differ from those used by up to tenfold and lie nearer to ours, so these figures may overstate our errors up to twofold.", "doubts": ["Some of these results are doubtful; see the notes after them."], "with_the_phonons'_scattering": "Its phonons weren't calculated, so its stability is unchecked too.", "Hall_coefficient_at_295_K_for_assumed_scattering_1e-10_m3_C": {"r²SCAN": {"equal_mean_free_paths": {"field along a": 3.58, "field along b": -3.6, "field along c": 11.0, "mean": 3.67}, "equal_relaxation_times": {"field along a": 4.8, "field along b": -0.249, "field along c": 16.0, "mean": 6.84}}, "PBEsol": {"equal_mean_free_paths": {"field along a": 3.59, "field along b": -1.15, "field along c": 10.1, "mean": 4.19}, "equal_relaxation_times": {"field along a": 4.5, "field along b": 1.33, "field along c": 14.5, "mean": 6.78}}, "LAK": {"equal_mean_free_paths": {"field along a": 3.23, "field along b": -6.77, "field along c": 10.8, "mean": 2.43}, "equal_relaxation_times": {"field along a": 4.5, "field along b": -1.8, "field along c": 16.4, "mean": 6.36}}, "HSE06": {"equal_mean_free_paths": {"field along a": 3.21, "field along b": -8.56, "field along c": 10.7, "mean": 1.78}, "equal_relaxation_times": {"field along a": 4.36, "field along b": -3.09, "field along c": 15.4, "mean": 5.55}}, "r²SCAN with spin–orbit coupling": {"equal_mean_free_paths": {"field along a": 0.715, "field along b": -2.55, "field along c": 15.3, "mean": 4.49}, "equal_relaxation_times": {"field along a": 4.6, "field along b": 4.62, "field along c": 22.0, "mean": 10.4}}}, "its_mean_for_equal_paths": {"sign": "All 5 methods with a value have it positive, though they share that assumption.", "range_across_methods_1e-10_m3_C": 2.71, "as_percent_of_their_mean_size": 82.0}, "from_that_mean": {"r²SCAN": {"sign": "as of holes", "Hall_density_1e22_per_cm3": 1.7, "Hall_density_per_atom": 0.322, "Hall_mobility_for_each_nm_of_path_cm2_V_s": 1.11}, "PBEsol": {"sign": "as of holes", "Hall_density_1e22_per_cm3": 1.49, "Hall_density_per_atom": 0.283, "Hall_mobility_for_each_nm_of_path_cm2_V_s": 1.32}, "LAK": {"sign": "as of holes", "Hall_density_1e22_per_cm3": 2.57, "Hall_density_per_atom": 0.487, "Hall_mobility_for_each_nm_of_path_cm2_V_s": 0.719}, "HSE06": {"sign": "as of holes", "Hall_density_1e22_per_cm3": 3.51, "Hall_density_per_atom": 0.665, "Hall_mobility_for_each_nm_of_path_cm2_V_s": 0.531}, "r²SCAN with spin–orbit coupling": {"sign": "as of holes", "Hall_density_1e22_per_cm3": 1.39, "Hall_density_per_atom": 0.263, "Hall_mobility_for_each_nm_of_path_cm2_V_s": 1.08}}, "by_band_in_r²SCAN_for_equal_paths": {"about": "The bands near the Fermi level, upwards in energy, but for those with next to no part. Two that a screw axis sticks together on a face of the zone count as one.", "bands": [{"percent_of_the_conductivity": 2.2, "part_of_the_mean_Hall_coefficient_1e-10_m3_C": 2.26}, {"percent_of_the_conductivity": 48.7, "part_of_the_mean_Hall_coefficient_1e-10_m3_C": 12.1}, {"percent_of_the_conductivity": 43.5, "part_of_the_mean_Hall_coefficient_1e-10_m3_C": -6.57}, {"percent_of_the_conductivity": 5.6, "part_of_the_mean_Hall_coefficient_1e-10_m3_C": -4.07}]}, "magnetoresistance": {"about": "The rise of the resistivity in a field, in % and to no finer than 0.001, for equal paths. It depends only on the field times the path. A mean is over fields and currents along x, y and z. These values have no lab check.", "transverse_mean": {"r²SCAN": {"100 T nm": 5.8, "1000 T nm": 110.0}, "PBEsol": {"100 T nm": 6.2, "1000 T nm": 110.0}, "LAK": {"100 T nm": 5.5, "1000 T nm": 100.0}, "HSE06": {"100 T nm": 5.3, "1000 T nm": 99.0}, "r²SCAN with spin–orbit coupling": {"100 T nm": 4.3, "1000 T nm": 94.0}}, "longitudinal_mean": {"r²SCAN": {"100 T nm": 2.5, "1000 T nm": 30.0}, "PBEsol": {"100 T nm": 2.6, "1000 T nm": 32.0}, "LAK": {"100 T nm": 2.3, "1000 T nm": 28.0}, "HSE06": {"100 T nm": 2.3, "1000 T nm": 26.0}, "r²SCAN with spin–orbit coupling": {"100 T nm": 1.7, "1000 T nm": 26.0}}, "in_r²SCAN_at_100_T_nm": {"field along x": {"current along x": 2.4, "current along y": 7.3, "current along z": 5.3}, "field along y": {"current along x": 6.0, "current along y": 2.5, "current along z": 5.5}, "field along z": {"current along x": 4.5, "current along y": 6.4, "current along z": 2.5}}}, "Fermi_surface": {"r²SCAN": {"rho_lambda_1e-16_ohm_m2": {"along a": 36.0, "along b": 33.5, "along c": 30.1, "mean": 33.1}, "mean_speed_1e5_m_s": 3.93, "ballistic_conductance_1e15_S_m2": {"(001)": 0.236, "(100)": 0.207, "(010)": 0.213, "(110)": 0.223, "(101)": 0.23, "(011)": 0.239, "(111)": 0.234}}, "PBEsol": {"rho_lambda_1e-16_ohm_m2": {"along a": 32.7, "along b": 33.4, "along c": 29.4, "mean": 31.8}, "mean_speed_1e5_m_s": 3.62, "ballistic_conductance_1e15_S_m2": {"(001)": 0.242, "(100)": 0.224, "(010)": 0.217, "(110)": 0.235, "(101)": 0.239, "(011)": 0.246, "(111)": 0.243}}, "LAK": {"rho_lambda_1e-16_ohm_m2": {"along a": 38.2, "along b": 33.2, "along c": 30.7, "mean": 33.8}, "mean_speed_1e5_m_s": 4.05, "ballistic_conductance_1e15_S_m2": {"(001)": 0.231, "(100)": 0.197, "(010)": 0.213, "(110)": 0.217, "(101)": 0.224, "(011)": 0.235, "(111)": 0.229}}, "HSE06": {"rho_lambda_1e-16_ohm_m2": {"along a": 37.7, "along b": 31.9, "along c": 31.6, "mean": 33.5}, "mean_speed_1e5_m_s": 4.77, "ballistic_conductance_1e15_S_m2": {"(001)": 0.228, "(100)": 0.199, "(010)": 0.219, "(110)": 0.221, "(101)": 0.221, "(011)": 0.234, "(111)": 0.229}}, "r²SCAN with spin–orbit coupling": {"rho_lambda_1e-16_ohm_m2": {"along a": 46.0, "along b": 41.7, "along c": 38.3, "mean": 41.8}, "mean_speed_1e5_m_s": 3.19, "ballistic_conductance_1e15_S_m2": {"(001)": 0.186, "(100)": 0.162, "(010)": 0.17, "(110)": 0.176, "(101)": 0.18, "(011)": 0.189, "(111)": 0.185}}}, "at_0_K": {"Hall_coefficient_1e-10_m3_C": {"r²SCAN": {"equal_mean_free_paths": {"field along a": 6.01, "field along b": -5.92, "field along c": 13.5, "mean": 4.52}, "equal_relaxation_times": {"field along a": 5.81, "field along b": -3.41, "field along c": 16.8, "mean": 6.41}}, "r²SCAN with spin–orbit coupling": {"equal_mean_free_paths": {"field along a": 1.45, "field along b": 0.688, "field along c": 25.6, "mean": 9.23}, "equal_relaxation_times": {"field along a": 2.83, "field along b": 2.7, "field along c": 23.5, "mean": 9.66}}}, "largest_change_of_a_component_with_finer_meshes_and_sheets_in_r²SCAN": {"equal_mean_free_paths": {"1e-10_m3_C": 0.014, "percent_of_the_largest_component": 0.1}, "equal_relaxation_times": {"1e-10_m3_C": 0.029, "percent_of_the_largest_component": 0.2}}}, "copper_calculated_likewise": {"Hall_coefficient_at_295_K_1e-10_m3_C": {"with_the_phonons'_scattering": {"r²SCAN": -0.399, "PBEsol": -0.389, "RPBE": -0.477}, "equal_mean_free_paths": {"r²SCAN": -0.357, "PBEsol": -0.358, "LAK": -0.35, "HSE06": -0.375}, "equal_relaxation_times": {"r²SCAN": -0.452, "PBEsol": -0.453, "LAK": -0.444, "HSE06": -0.472}}, "transverse_magnetoresistance_at_100_T_nm_percent": {"r²SCAN": 0.027, "PBEsol": 0.027, "LAK": 0.027, "HSE06": 0.028}}, "structure_in_r²SCAN": {"conventional_cell": {"lengths_A": [10.2627, 12.0611, 6.1247], "angles_deg": [90.0, 90.0, 90.0]}, "primitive_vectors_A": [[-5.1313, 6.0306, 3.0623], [5.1313, -6.0306, 3.0623], [5.1313, 6.0306, -3.0623]], "fractional_sites": [["La", 0.3685, 0.2306, 0.5991], ["La", 0.6315, 0.7694, 0.4009], ["La", 0.8685, 0.2694, 0.1379], ["La", 0.1315, 0.7306, 0.8621], ["Ir", 0.25, 0.25, 0.0], ["Ir", 0.75, 0.75, 0.0], ["Ir", 0.6402, 0.1109, 0.7511], ["Ir", 0.3598, 0.8891, 0.2489], ["Ir", 0.1402, 0.3891, 0.5293], ["Ir", 0.8598, 0.6109, 0.4707], ["Ge", 0.25, 0.75, 0.5], ["Ge", 0.75, 0.25, 0.5], ["Ge", 0.4778, 0.25, 0.2278], ["Ge", 0.0222, 0.25, 0.7722], ["Ge", 0.5222, 0.75, 0.7722], ["Ge", 0.9778, 0.75, 0.2278], ["Ge", 0.1019, 0.156, 0.2579], ["Ge", 0.8981, 0.844, 0.7421], ["Ge", 0.6019, 0.344, 0.9459], ["Ge", 0.3981, 0.656, 0.0541]]}, "notes_on_the_results": {"doubts": ["In HSE06 the program warned of a possible lower state, with a gap or unpaired spins, though true metals can get that warning too. None was searched for.", "In r²SCAN its bands' parts of the mean Hall coefficient for equal paths nearly cancel, so unequal scattering could change even its sign."]}, "run_times": ["relaxation of the crystal in our DFT code, with no result as it ran out of memory: 676 s on 32 vCPUs (AMD EPYC 9755).", "relaxation of the crystal in our DFT code, with no result as it ran out of memory: 2,236 s on 60 vCPUs (Intel Xeon).", "r²SCAN relaxation of the crystal, with a search for lower electronic states, in our DFT code (20 atoms): 895 s on 32 vCPUs (Intel Xeon).", "r²SCAN Fermi sheets at 295 K, with their orbits in a magnetic field, in our DFT code, in which at least one calculation stopped for want of memory: 1,190 s on 16 vCPUs (Intel Xeon).", "r²SCAN Fermi sheets at 295 K, with their orbits in a magnetic field, in our DFT code (20 atoms): 778 s on 16 vCPUs (Intel Xeon).", "r²SCAN Fermi sheets at 0 K, with their orbits in a magnetic field, in our DFT code, 2 runs (20 atoms): 230 to 1,173 s each on 16 vCPUs (Intel Xeon).", "PBEsol Fermi sheets at 295 K, with their orbits in a magnetic field, in our DFT code, in which at least one calculation stopped for want of memory: 1,249 s on 16 vCPUs (Intel Xeon).", "PBEsol Fermi sheets at 295 K, with their orbits in a magnetic field, in our DFT code (20 atoms): 224 s on 16 vCPUs (Intel Xeon).", "LAK Fermi sheets at 295 K, with their orbits in a magnetic field, in our DFT code, in which at least one calculation stopped for want of memory: 428 s on 16 vCPUs (AMD EPYC).", "LAK Fermi sheets at 295 K, with their orbits in a magnetic field, in our DFT code (20 atoms): 356 s on 16 vCPUs (Intel Xeon).", "HSE06 Fermi sheets at 295 K, with their orbits in a magnetic field, in our DFT code, in which at least one calculation stopped for want of memory: 622 s on 16 vCPUs (AMD EPYC).", "HSE06 Fermi sheets at 295 K, with their orbits in a magnetic field, in our DFT code (20 atoms): 973 s on 16 vCPUs (Intel Xeon).", "r²SCAN with spin–orbit coupling Fermi sheets at 295 K, with their orbits in a magnetic field, in our DFT code, in which at least one calculation stopped for want of memory, 2 runs: 285 to 297 s each on 16 vCPUs (AMD EPYC).", "r²SCAN with spin–orbit coupling Fermi sheets at 295 K, with their orbits in a magnetic field, in our DFT code (20 atoms): 441 s on 32 vCPUs (Intel Xeon).", "r²SCAN with spin–orbit coupling Fermi sheets at 0 K, with their orbits in a magnetic field, in our DFT code, in which at least one calculation stopped for want of memory: 489 s on 16 vCPUs (AMD EPYC).", "r²SCAN with spin–orbit coupling Fermi sheets at 0 K, with their orbits in a magnetic field, in our DFT code (20 atoms): 403 s on 32 vCPUs (Intel Xeon).", "r²SCAN Fermi sheets at 295 K, for the sum over their triangles, in our DFT code (20 atoms): 1,404 s on 16 vCPUs (AMD EPYC).", "PBEsol Fermi sheets at 295 K, for the sum over their triangles, in our DFT code (20 atoms): 2,004 s on 16 vCPUs (Intel Xeon).", "LAK Fermi sheets at 295 K, for the sum over their triangles, in our DFT code (20 atoms): 2,263 s on 16 vCPUs (Intel Xeon).", "HSE06 Fermi sheets at 295 K, for the sum over their triangles, in our DFT code (20 atoms): 4,058 s on 16 vCPUs (Intel Xeon).", "r²SCAN with spin–orbit coupling Fermi sheets at 295 K, for the sum over their triangles, in our DFT code, in which at least one calculation stopped for want of memory: 476 s on 16 vCPUs (Intel Xeon).", "r²SCAN with spin–orbit coupling Fermi sheets at 295 K, for the sum over their triangles, in our DFT code, in which at least one calculation stopped for want of memory: 185 s on 32 vCPUs (AMD EPYC).", "r²SCAN with spin–orbit coupling Fermi sheets at 295 K, for the sum over their triangles, in our DFT code (20 atoms): 1,964 s on 32 vCPUs (AMD EPYC)."]}